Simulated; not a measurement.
{"formula": "NbW3Mo6", "space_group": "P2_1/m", "property": "plasma frequency and Fermi velocity", "method": {"name": "r²SCAN", "program": "The DFT code and BoltzTraP2 26.3.1", "known_error": "In our tests on 28 metals, its plasma frequencies missed the measured ones by 13% in the median and were mostly too high, most of all in the magnets Fe and FeSn, at 1.7 and 2.6 times the measured."}, "notes": ["The sums over the Fermi surface are at 300 K, without spin–orbit coupling. The plasma frequency is Drude's, unscreened. All electrons are taken to have one mean free path λ, which isn't calculated. Correlations that make electrons heavier are left out."], "caution": "Some of these results are doubtful; see the notes after them.", "values": {"plasma_frequency_eV": 6.94, "rms_fermi_velocity_1e5_m_per_s": 7.9, "resistivity_times_mean_free_path_1e-16_ohm_m2": 8.4, "lowest_plasma_frequency_eV": 6.89, "highest_plasma_frequency_eV": 7.01, "resistivity_times_mean_free_path_along_best_axis_1e-16_ohm_m2": 7.83, "resistivity_times_mean_free_path_along_worst_axis_1e-16_ohm_m2": 8.74}, "structure": {"cell": {"a": 7.766, "b": 4.48, "c": 9.511, "beta": 105.79}, "sites": [["Nb", "2e", 0.0502, 0.25, 0.3988], ["W", "2e", 0.2509, 0.25, 0.9987], ["W", "2e", 0.4505, 0.25, 0.6], ["W", "2e", 0.6487, 0.25, 0.2], ["Mo", "2e", 0.1531, 0.25, 0.7037], ["Mo", "2e", 0.3506, 0.25, 0.2973], ["Mo", "2e", 0.551, 0.25, 0.9011], ["Mo", "2e", 0.7454, 0.25, 0.5001], ["Mo", "2e", 0.8497, 0.25, 0.8028], ["Mo", "2e", 0.9496, 0.25, 0.0976]], "relaxed_in": "r²SCAN", "starting_structure": "a calculated one from the Alexandria database"}, "ground_state": {"method": "r²SCAN", "program": "dft", "energy_above_hull_meV_per_atom": 6, "magnetic_order": "none"}, "notes_on_the_results": {"notes": ["The plasma frequency is 7.01 eV at 11° from the normal to the ab plane, 6.91 along b and 6.89 at 11° from a, with a root mean square of 6.94. On their own k-mesh, these sums have 0.47 states per eV and atom at the Fermi level.", "The resistivity times λ is 7.83 × 10⁻¹⁶ Ω m² at 4° from the normal to the ab plane, 8.71 at 4° from a and 8.74 along b, with a harmonic mean of 8.40.", "A check of the slopes at some points suggests that the interpolation makes the plasma frequency about 3% too low."]}, "run_times": {"this_property": ["r²SCAN single point with band energies, 31 runs (20 atoms, 144 k-points): from 15 s (bands at 74 k-points) to 1.8 min (bands at 692 k-points) on 16 vCPUs, summing to 34 min.", "BoltzTraP2, band interpolation and Boltzmann transport, 4 runs (20 atoms, 10 bands): from 8 s (74 irreducible k-points) to 24 s (1,320 irreducible k-points) on 4 vCPUs (AMD EPYC), summing to 55 s.", "BoltzTraP2, band interpolation and Boltzmann transport, 2 runs (20 atoms, 10 bands): 52 s (3,684 irreducible k-points) and 5.6 min (10,374 irreducible k-points) on 32 vCPUs (AMD EPYC).", "Together these used 13 vCPU-hours."]}}